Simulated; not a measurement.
{"formula": "Y2TaPt9", "space_group": "P4/mmm", "property": "Bader charges", "method": {"name": "r²SCAN, with Bader's analysis of the density", "program": "our DFT code", "known_error": "In our tests on over 100 crystals, our DFT code's and VASP's mean charges of an element differed by 0.01 e in the median, and by about 0.3 e at most, in perchlorates, where our DFT code's match a calculation with all the electrons."}, "notes": ["Sites are numbered by element in the order of the structure's list, and are given only where an element's atoms differ by 0.05 e or more.", "A Bader charge is not an oxidation state: in a salt it's usually smaller, and in an alloy it also counts how the atoms share the space.", "Our own script averages the atoms' charges, and gives any maximum of the density on a bond between two like atoms of a non-metal or metalloid to those atoms.", "Electrons between the atoms, as in an electride, count as an atom's unless the density has a maximum there.", "The values leave out spin–orbit coupling."], "structure": {"cell": {"a": 4.052, "c": 12.168}, "sites": [["Y", "2g", 0, 0, 0.333], ["Ta", "1a", 0, 0, 0], ["Pt", "1c", 0.5, 0.5, 0], ["Pt", "2e", 0, 0.5, 0.5], ["Pt", "2h", 0.5, 0.5, 0.3269], ["Pt", "4i", 0, 0.5, 0.1538]], "relaxed_in": "r²SCAN", "starting_structure": "a calculated one from the Alexandria database"}, "values": {"mean_charges_e": {"Y": 1.8, "Ta": 1.88, "Pt": -0.61}, "charges_of_unlike_sites_e": {"Pt1": -0.49, "Pt2": -0.62, "Pt3": -0.66, "Pt4": -0.6}, "mean_basin_volumes_Å3": {"Y": 12.2, "Ta": 11.7, "Pt": 18.2}}, "ground_state": {"method": "r²SCAN", "program": "our DFT code", "energy_above_hull_meV_per_atom": 0, "magnetic_order": "none"}, "run_times": {"this_property": ["Our DFT code, r²SCAN single point with Bader charges (12 atoms, 432 k-points): 35 s on 4 vCPUs (AMD EPYC)."]}}